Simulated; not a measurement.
{"formula": "ZnSn2O5", "space_group": "Cmcm", "property": "point defect", "of": {"defect": "Zn vacancy"}, "method": {"name": "r²SCAN supercell at one k-point, searched from several starting structures in PBEsol, corrected for its size, and set against HSE06's band edges", "program": "VASP 6.6.1, with our DFT code for the band edges and the permittivity, and pydefect 0.10.1 for the correction", "known_error": "This sort of defect wasn't checked systematically, but donors' levels deeper than 0.1 eV were 0.4 eV from measured ones on average, and anion vacancies' 0.6 eV, and localised holes were up to 0.8 eV too deep; formation energies were 0.5 eV off for Schottky and Frenkel pairs, nearly all in halides, and a like calculation of neutral oxygen vacancies was 0.8 eV off."}, "notes": ["Charges from +2 to −2 were calculated, in a supercell of 80 atoms whose images lie 10.3 Å apart. There, at one mean-value k-point, away from Γ, VASP relaxed 37 defect structures with PBEsol, and then, with r²SCAN, the best at each charge that the defect held. A relaxation stops, often at its first step in the second functional, once it is predicted to gain under 4 meV more in the first or 8 meV in the second, and that gain is counted. One that runs out of steps may have up to 50 meV left. The size correction (after Kumagai and Oba) uses a static permittivity of 9.2 to 15.7 by axis.", "The remaining notes are on the crystal's structure and ground state.", "The gap of an oxide of Zn, Cd, In or tetravalent Sn in r²SCAN is often half the real one."], "caution": "Some of these results are doubtful; see the notes after them.", "structure": {"cell": {"a": 3.937, "b": 10.326, "c": 10.28}, "sites": [["Zn", "4c", 0, 0.1823, 0.25], ["Sn", "8f", 0, 0.1368, 0.567], ["O", "4c", 0, 0.7752, 0.25], ["O", "8f", 0, 0.0513, 0.1135], ["O", "8f", 0, 0.3076, 0.06]], "relaxed_in": "r²SCAN", "starting_structure": "a calculated one from the Alexandria database"}, "values": {"host_band_gap_eV": 2.74, "stable_charges": [2, 0, -1, -2], "further_charges_may_be_stable": true, "transition_levels": [{"charges": "+2/0", "above_valence_band_eV": 0.33, "below_conduction_band_eV": 2.41}, {"charges": "0/-1", "above_valence_band_eV": null, "below_conduction_band_eV": null}, {"charges": "-1/-2", "above_valence_band_eV": 1.75, "below_conduction_band_eV": 0.99, "kind": "hole localised at the defect"}], "formation_energy_with_fermi_level_at_valence_band_top_eV": {"+2": 2.73, "0": 3.4, "-1": 4.82, "-2": 6.57}, "formation_energy_with_fermi_level_in_mid_gap_eV": 3.4, "growth_for_these_energies": {"favours_the_defect": "most", "chemical_potentials_from_elements_at_0_K_eV": {"Zn": -2.17}, "in_equilibrium_with": ["the phases into which the crystal would decompose, in its place", "O₂ gas at 1000 K and 1 bar", "solid ZnO from the Materials Project"]}, "opposite_growth": {"chemical_potentials_from_elements_at_0_K_eV": {"Zn": -0.47}, "in_equilibrium_with": ["the phases into which the crystal would decompose, in its place", "elemental Sn", "solid SnO₂ from the Materials Project", "solid ZnO from the Materials Project"], "adds_to_formation_energy_eV": 1.7}, "unpaired_electrons": {"+2": 0, "0": 0, "-1": 1, "-2": 0}, "capture_of_a_carrier": {"charge_before": -1, "captures": "electron", "zero_phonon_line_eV": 0.99, "relaxation_energy_eV": 0.96, "mean_phonon_energy_meV": 56, "huang_rhys_factor": 17.1, "classical_barrier_to_nonradiative_capture_eV": 0.0, "emission_peak_if_radiative_eV": null, "emission_width_at_300_K_eV": null}}, "ground_state": {"method": "r²SCAN", "program": "our DFT code", "energy_above_hull_meV_per_atom": 85, "magnetic_order": "none"}, "notes_on_the_results": {"notes": ["Aligned by the mean electrostatic potential, HSE06's valence-band top lies 0.87 eV below r²SCAN's, and its conduction-band bottom 0.25 eV above r²SCAN's, whose gap is 1.62 eV with the supercell's settings. These values leave out spin–orbit coupling, which hardly changes the ground state's gap. Unless it is said below, a deep level stays put while those edges move, so its depth changes by that edge's shift.", "The level (+2/0) takes more than one electron at once (negative U), and there the charge +1 lies 1.89 eV higher. The level (0/−1) isn't settled, since if the localised hole comes out too deep, it comes out too near the valence band. The crossing (0/−2) doesn't depend on that, and lies 1.58 eV above the valence-band top. At the level (−1/−2) the hole is localised on a pair of O that were 2.61 Å apart. Its energy is taken from the orbital that it empties, in the distorted cell with that orbital filled, since r²SCAN would spread it out, and moves with the valence-band top from r²SCAN to HSE06.", "At a charge of −2, its 6 nearest O (at first 1.95 to 2.34 Å away) move by up to 0.3 Å outwards. At a charge of 0, its 6 nearest O (at first 1.95 to 2.34 Å away) move by up to 0.4 Å outwards and 0.1 Å inwards, and two O have formed a bond of 1.50 Å. At a charge of +2, one O atom nearby moves 3.2 Å, into the empty site, and then has 2 O at 1.47 Å. At a charge of −1 the defect has the localised hole. It is shared by two O, which close from 2.61 to 2.41 Å and hold 51% and 22% of its orbital.", "These energies put the crystal 85 meV per atom above its competing phases of other formulas, so it is taken as level with them, which narrows the chemical potentials' range or fixes them.", "At a charge of −1 the defect can capture an electron from the conduction-band bottom, which frees 0.99 eV. The atoms then move, by 2.6 amu^½ Å in mass-weighted distance, and give 0.96 eV to phonons, so the emission peaks at 0.03 eV. Of that relaxation, 0.34 eV is the correction for the cell's size, mostly for the ions' polarisation beyond it. The motion and its forces are only those within the cell. By the forces that set off that motion, the phonons' mean energy is 56 meV, and so the Huang–Rhys factor is 17. That makes the band 0.54 eV wide at half its height in the cold, and 0.61 eV at 300 K. The two states' parabolas cross 0.00 eV up, which is the classical barrier to capture without light. Any error in HSE06's gap passes into these energies. Stiff modes rule the phonons' mean energy, so the Huang–Rhys factor is a lower bound. By these energies so much of what the capture frees goes to phonons that it would hardly give light, so its peak and width are only for information. In our tests in GaN, this method's emission peaks were 0.15 to 0.9 eV too low.", "At a charge of +1 at least one starting structure didn't settle, or rearranged the whole cell, and is left out. At a charge of 0 or above, the vacancy's holes can bond the anions around it in many ways. So further starting structures brought those anions together, or moved one towards the empty site. The most promising new structures, if any, were also relaxed in r²SCAN, and count where it finds them clearly lower. A still lower one isn't ruled out.", "With the Fermi level at the valence-band top, Sn on Zn's site and a distant vacancy of Sn together cost 0.8 eV less, so there this vacancy may turn into such a pair. By this method a hole also traps itself in the perfect crystal, by 0.37 eV, so no more than the rest of its depth binds it to the defect.", "These numbers aren't settled, and are only for information. Counted from the valence-band top, the runs put the level (0/−1) at 1.42 eV.", "With the Fermi level at the valence-band top, the formation energy is 4.95 eV at a charge of +1. By these runs that charge is never stable.", "O₂ is taken as no richer than at 1000 K and 1 bar, and all else is at 0 K. No growth is in equilibrium with so unstable a crystal. Its own atoms' chemical potentials are on average 0.09 eV higher than those that are used, and one element's may be many times that, which would shift the formation energies, but not the levels.", "The level (+2/0) lies inside r²SCAN's own valence band, and would leave the gap if it moved with that edge to HSE06's. By this method, the last hole at a charge of +2 is bound hardly more deeply, if at all, than one that traps itself in the perfect crystal, which gains 0.37 eV with its self-interaction avoided. So it may belong or pass to the host, and that charge may not be stable. The charge −1 is stable by only 0.17 eV, which is within this method's error, so it may not be stable at all. Only the nearest neighbours are listed, so longer bonds may be left out. HSE06 often makes so wide a gap too narrow, by a few tenths of an eV or, in the widest, by over 2 eV, so levels may lie further from one edge or both than is given, and one just inside the true gap may be missed. The edges' error also passes into the formation energies of charged states, and of those with a shallow or localised carrier."]}, "run_times": {"this_property": ["Our DFT code, r²SCAN single point (16 atoms, 48 k-points): 11 s on 4 vCPUs (Intel Xeon Platinum 8259CL).", "Our DFT code, HSE06 single point with band energies (16 atoms, 81 k-points, bands at 3 k-points): 83 s on 16 vCPUs (Intel Xeon).", "Our DFT code, r²SCAN single point with band energies (16 atoms, 96 k-points, bands at 4 k-points): 12 s on 4 vCPUs (Intel Xeon 6975P-C).", "Our DFT code, r²SCAN DFPT Γ-point phonons, permittivity and Born charges with their ground state (16 atoms, 80 k-points, further k-points of its own for the field's response): 6.0 min on 4 vCPUs (Intel Xeon Platinum 8488C).", "pydefect, finite-size charge corrections, 37 runs: 2 to 6 s each on 4 vCPUs (AMD EPYC), summing to 2.0 min.", "Its runs, timed or not, include those on the perfect crystal, and any on an element, but not those behind its hull of competing phases."]}}